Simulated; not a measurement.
{"formula": "Ba4HfRu3O12", "space_group": "R-3m", "property": "surface energy and band edges", "of": {"face": "(0 0 0 1)", "terminations": ["Ru, with Ba at 0.94 Å beneath it as cut", "3 O, with Ba at 0.19 Å and Ru at 1.29 Å beneath it as cut"]}, "method": {"name": "r²SCAN on a slab, with HSE06 for the band edges that are marked so", "program": "dft", "known_error": "Magnets with a gap are untested, and on ten faces of other crystals ionisation energies were on average 0.8 eV too low in r²SCAN and 0.4 eV off in HSE06, and up to 1.7 and 1.1 too low."}, "notes": ["The slab was started in the crystal's magnetic order, and no other was tried at the face.", "The moments are sizes, for each element's outermost atoms, however deep those lie. Each is within a sphere whose radius is about 0.4 of its atom's shortest bond, so a change in that bond at the face changes the value by that alone.", "The cut breaks 20.6 Ba–O (2.82 to 3.06 Å), 10.3 Ru–O (1.99 Å) and 3.4 Ru–Ru (2.52 Å) bonds per nm², for the two new faces together.", "The slab's two sides differ, so its energy and stress are their means, and any pair of numbers is in the order of the terminations.", "The slab's atoms weren't shaken in DFT, so any distortion that orders the orbitals at the face may have been missed. In our tests with a U on six faces whose ions have a choice of orbitals, shaking lowered two surface energies, by 12 and 23%.", "The slab is bare and stoichiometric. A learned potential (PET-OMat) chose its cut and starting positions, from which r²SCAN relaxed it, with its middle held. A reconstruction may have been missed.", "The values leave out spin–orbit coupling.", "The remaining notes are on the crystal's structure and ground state.", "The magnetic orders were compared without spin–orbit coupling, which is strong on Ru, and can change which is lowest.", "r²SCAN can choose the wrong magnetic order, or give one to a crystal that really has none."], "caution": "The crystal's structure or ground state is in some doubt; see the notes after the results.", "values": {"mean_surface_energy_J_per_m2": 1.47, "ionisation_energy_eV": [4.15, 4.29], "electron_affinity_eV": [3.81, 3.95], "ionisation_energy_hse06_eV": [4.55, 5.39], "electron_affinity_hse06_eV": [3.19, 4.03], "mean_tensile_surface_stress_averaged_over_directions_N_per_m": -1.6, "outer_atoms_move_out_from_slab_middle_A": [{"Ru": -0.62}, {"O": -0.25}], "moment_within_spheres_of_topmost_atoms_μB": [{"Ru": 0.5}, {"Ru": 1.17}], "their_moment_within_spheres_in_the_crystal_μB": [{"Ru": 1.12}, {"Ru": 0.0}]}, "structure": {"cell": {"a": 5.8, "c": 28.844}, "sites": [["Ba", "6c", 0, 0, 0.1288], ["Ba", "6c", 0, 0, 0.2867], ["Hf", "3a", 0, 0, 0], ["Ru", "3b", 0, 0, 0.5], ["Ru", "6c", 0, 0, 0.4125], ["O", "18h", 0.1553, 0.8447, 0.4555], ["O", "18h", 0.1641, 0.8359, 0.6259]], "relaxed_in": "r²SCAN", "starting_structure": "a guess, made by putting other elements into another crystal's structure, and relaxing or resizing it with learned potentials", "slab": {"atoms": 120, "thickness_A": 28.8, "surface_cell": {"a": 5.8, "b": 10.04, "gamma": 90.0}}}, "ground_state": {"method": "r²SCAN", "program": "dft", "energy_above_hull_meV_per_atom": 0, "magnetic_order": "antiferromagnetic", "kind_of_order_is_decided_in_this_method": false}, "notes_on_the_results": {"notes": ["The remaining notes are on the crystal's structure and ground state.", "The magnetic order is undecided, since the states that were compared may fill their orbitals differently.", "Without a U, the gap in r²SCAN of a compound with moments on an open d shell can be several times too narrow."]}, "run_times": {"this_property": ["The learned potential PET-OMat, first guess at the structure, which DFT may not use (40 atoms): 10 s on 4 vCPUs (Intel Xeon).", "The learned potential PET-OMat, screening and relaxations of candidate slabs, 5 runs: from 13 s (at most 96 atoms) to 9.3 min (at most 200 atoms, 9 faces) on 16 vCPUs, summing to 18 min.", "r²SCAN relaxation in a fixed cell, 7 runs (spin-polarised, cell with vacuum): from 2.5 min (80 atoms, 12 k-points, 7 steps) to 30 min (120 atoms, 6 k-points, 13 steps) on 16 vCPUs, summing to 1.8 h.", "r²SCAN relaxation in a fixed cell, 2 runs (16 k-points, spin-polarised, cell with vacuum): 34 min (200 atoms, 7 steps) and 37 min (120 atoms, 15 steps) on 32 vCPUs (Intel Xeon).", "r²SCAN single point, 16 runs (spin-polarised): from 36 s (40 atoms, 60 k-points) to 30 min (200 atoms, 9 k-points, cell with vacuum) on 16 vCPUs, summing to 2.0 h.", "r²SCAN single point, 2 runs (30 k-points, spin-polarised, cell with vacuum): 28 min (120 atoms) and 42 min (200 atoms) on 32 vCPUs (Intel Xeon).", "r²SCAN single point with band energies, 5 runs (spin-polarised): from 22 s (40 atoms, 12 k-points, bands at 1 k-point) to 36 min (200 atoms, 9 k-points, bands at 14 k-points, cell with vacuum) on 16 vCPUs (Intel Xeon), summing to 63 min.", "r²SCAN single point with band energies (200 atoms, 30 k-points, bands at 14 k-points, spin-polarised, cell with vacuum): 77 min on 32 vCPUs (Intel Xeon).", "HSE06 single point with band energies (40 atoms, 12 k-points, bands at 6 k-points, spin-polarised): 2.7 min on 32 vCPUs (Intel Xeon).", "HSE06 single point, 2 runs (80 atoms, 6 k-points, spin-polarised, cell with vacuum): 24 to 50 min each on 16 vCPUs (Intel Xeon).", "HSE06 single point, 2 runs (120 atoms, 4 k-points, spin-polarised, cell with vacuum): 27 to 39 min each on 32 vCPUs (Intel Xeon).", "Together these used 254 vCPU-hours.", "These runs were for 4 cuts of its faces together."]}}